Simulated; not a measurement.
{"formula": "Li2PaTiS4", "space_group": "P2/m", "property": "band gap", "method": {"name": "HSE06, without phonons or spin–orbit coupling", "program": "dft", "known_error": "We have no test on such magnets, and in our tests on four magnetic dioxides of actinides HSE06 missed the measured gap by 0.3 eV on average."}, "notes": ["Whether the gap is direct is judged in the zone of the magnetic cell, which is twice as large as the crystal's primitive cell and folds its bands.", "HSE06 can hold up moments and open a false gap in a compound that is really a metal, as many with one d electron or a mixed valence are.", "HSE06 with spin–orbit coupling isn't set up here for magnets.", "Spin–orbit coupling, which is left out, splits a partly filled f shell, and may change this gap markedly.", "The remaining notes are on the crystal's structure and ground state.", "Few compounds of Pa have been made, so a missing competing phase is likelier than usual.", "A partly filled 5f shell has several states in r²SCAN, and a calculation can end in one that is up to 0.1 eV per atom above the lowest, with another gap and another ranking of the magnetic orders.", "r²SCAN puts the filled 5f levels of protactinium too high and the empty ones too low, which can close a gap.", "r²SCAN can give a metal moments that are too large, or that the real one lacks, and can choose the wrong order."], "caution": "The crystal's structure or ground state is in some doubt; see the notes after the results.", "structure": {"cell": {"a": 6.378, "b": 3.742, "c": 6.622, "beta": 108.54}, "sites": [["Li", "1a", 0, 0, 0], ["Li", "1e", 0.5, 0.5, 0], ["Pa", "1f", 0, 0.5, 0.5], ["Ti", "1g", 0.5, 0, 0.5], ["S", "2m", 0.2648, 0, 0.7565], ["S", "2n", 0.269, 0.5, 0.2595]], "relaxed_in": "r²SCAN", "starting_structure": "a calculated one from the Alexandria database"}, "values": {"band_gap_eV": 0.69, "gap_type": "indirect", "least_direct_gap_eV": 0.88, "band_gap_with_spin_orbit_eV": null}, "ground_state": {"method": "r²SCAN", "program": "dft", "energy_above_hull_meV_per_atom": 14, "band_gap_eV": 0.0, "band_gap_with_spin_orbit_eV": 0.0, "magnetic_order": "antiferromagnetic"}, "notes_on_the_results": {"notes": ["The structure was relaxed as a metal's, since r²SCAN leaves it no gap.", "The remaining notes are on the crystal's structure and ground state.", "The ground state's moments on protactinium are the spins alone, without the orbital moments that spin–orbit coupling brings. The real moments on protactinium, and their order, may be quite different, or they may vanish.", "The ground state's bands, in r²SCAN, touch or overlap only slightly, and that functional can close a real gap."]}, "run_times": {"this_property": ["HSE06 single point with band energies, 2 runs (16 atoms, 70 k-points, spin-polarised): 16 min (bands at 9 k-points) and 31 min (bands at 7 k-points) on 16 vCPUs (Intel Xeon).", "HSE06 single point with band energies (16 atoms, 70 k-points, bands at 9 k-points, spin-polarised): 9.3 min on 32 vCPUs (Intel Xeon).", "PBEsol+U single point, 2 runs (16 atoms, 8 k-points, spin-polarised): 6 to 16 s each on 4 vCPUs (Intel Xeon).", "PBEsol+U search for the lowest filling of the orbitals (16 atoms, 8 k-points, spin-polarised, light settings): 22 s on 4 vCPUs (Intel Xeon).", "Together these used 17 vCPU-hours."]}}